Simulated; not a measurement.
{"formula": "MgPdGa", "space_group": "P-62m", "property": "vacancy", "of": {"defect": "Mg vacancy", "charge": 0}, "method": {"name": "r²SCAN supercell, relaxed in a fixed cell", "program": "dft", "known_error": "In 25 pure metals the vacancy's energy was 0.3 eV from the measured one on average and up to 1.1 eV off; no alloy or metallic compound was checked, and of magnetic compounds only two oxides, whose O vacancies were 0.3 and 0.9 eV too high."}, "notes": ["It is in a supercell of 54 atoms that repeats every 9.7 Å.", "In the compound the chemical potential of Mg is at most its element's, and wherever it is lower, the vacancy costs less by as much."], "caution": "The crystal's structure or ground state is in some doubt; see the notes after the results.", "values": {"formation_energy_with_its_atom_put_in_its_element_eV": 1.77, "the_same_with_no_atom_moved_eV": 1.94, "element_as": "hcp Mg (space group P6_3/mmc)", "change_of_net_moment_muB": 0.0}, "structure": {"cell": {"a": 7.323, "c": 3.153}, "sites": [["Mg", "3f", 0.3823, 0, 0], ["Pd", "1a", 0, 0, 0], ["Pd", "2d", "1/3", "2/3", 0.5], ["Ga", "3g", 0.7131, 0, 0.5]], "relaxed_in": "r²SCAN", "starting_structure": "a calculated one from the Alexandria database"}, "ground_state": {"method": "r²SCAN", "program": "dft", "energy_above_hull_meV_per_atom": 20, "magnetic_order": "none"}, "notes_on_the_results": {"notes": ["Relaxing moves the nearest atoms: 5 Pd by under 0.01 Å on average; 6 Ga by 0.08 to 0.18 Å inwards; 2 Mg by 0.12 Å inwards.", "A learned potential (PET-OMat) gave DFT its first guess. It also pushed the atoms around this vacancy to look for other minima, and the lowest that it reached in that way led DFT to a higher form. Also relaxed: the same site from a pushed guess, 0.05 eV higher (its largest move is Pd's 2.53 Å and its shortest new contact is Ga–Pd at 2.80 Å).", "The remaining notes are on the crystal's structure and ground state.", "The crystal lies 20 meV per atom above another structure of this formula, one built by analogy with a form of LiPdGa, in space group Pnma."]}, "run_times": {"this_property": ["The learned potential PET-OMat, relaxations of a supercell with a vacancy (53 atoms, 1 defect position): 25 s on 16 vCPUs (Intel Xeon).", "r²SCAN relaxation in a fixed cell, 3 runs (3×3×3 k-mesh, 4 steps): from 43 s (54 atoms) to 89 s (53 atoms) on 16 vCPUs, summing to 3.6 min.", "r²SCAN single point, 8 runs: from 53 s (53 atoms, 3×3×3 k-mesh, spin-polarised) to 9.0 min (53 atoms, 175 k-points) on 16 vCPUs, summing to 31 min.", "r²SCAN single point (9 atoms, 162 k-points): 13 s on 4 vCPUs (Intel Xeon).", "Together these used 9.4 vCPU-hours.", "Its runs, timed or not, include those on the perfect crystal, but not any shared ones behind its element's energy."]}}